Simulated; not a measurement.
{"formula": "In2ZrBr6", "space_group": "P4/mnc", "property": "electronic permittivity and Born charges", "method": {"name": "HSE06 perturbation theory, with the ions held, on the structure from r²SCAN+rVV10", "program": "dft", "known_error": "In our tests of HSE06 on 19 crystals without moments, the electronic permittivity was typically 2% from the measured one, and at worst 35% too low."}, "notes": ["The indices and the reflectance, at normal incidence, hold well below the gap and above the vibrations, and the polarisability is by Clausius and Mossotti's relation. A single permittivity is a mean over directions, and the single index and the reflectance follow from the mean electronic permittivity. The principal indices are listed lowest first, and the birefringence is their spread.", "Tensors have x along a and y in the plane of a and b, and a Born tensor is that of the atom at its site's listed position, with a row for each direction of the field. An element's sites are numbered in the structure's order.", "The structure's stability wasn't tested in HSE06.", "The remaining notes are on the crystal's structure and ground state.", "A real form can lie above another if it is made at high pressure or temperature. DFT can also misrank two forms, as r²SCAN puts rutile above anatase, and hcp Co above bcc.", "The gap of a halide in r²SCAN+rVV10 is typically 25 to 35% too narrow, by our tests."], "caution": "Some of these results are doubtful; see the notes after them.", "structure": {"cell": {"a": 7.206, "c": 10.891}, "sites": [["In", "4d", 0, 0.5, 0.25], ["Zr", "2a", 0, 0, 0], ["Br", "4e", 0, 0, 0.2424], ["Br", "8h", 0.1943, 0.3071, 0]], "relaxed_in": "r²SCAN+rVV10", "starting_structure": "a calculated one from the Materials Project"}, "values": {"electronic_permittivity": 4.64, "refractive_index": 2.15, "principal_refractive_indices": [2.143, 2.143, 2.173], "birefringence": 0.031, "reflectance_below_the_gap": 0.134, "electronic_polarisability_Å3_per_formula_unit": 37.0, "electronic_permittivity_tensor": [[4.59, 0, 0], [0, 4.59, 0], [0, 0, 4.72]], "born_charges_e": [{"site": "In", "mean": 2.1, "tensor": [[1.9, -0.31, 0], [-0.31, 1.9, 0], [0, 0, 2.5]]}, {"site": "Zr", "mean": 4.6, "tensor": [[4.7, -0.69, 0], [0.69, 4.7, 0], [0, 0, 4.4]]}, {"site": "Br1", "mean": -1.47, "tensor": [[-1.17, 0.03, 0], [-0.03, -1.17, 0], [0, 0, -2.07]]}, {"site": "Br2", "mean": -1.46, "tensor": [[-1.02, -0.36, 0], [-0.59, -2.06, 0], [0, 0, -1.31]]}]}, "ground_state": {"method": "r²SCAN+rVV10", "program": "dft", "energy_above_hull_meV_per_atom": 6, "magnetic_order": "none"}, "notes_on_the_results": {"notes": ["Those differ slightly, which adds to the error of any difference between the runs, and can by itself fail a check.", "The field's k-mesh was a little too coarse. So HSE06's response is corrected by two thirds of the change that r²SCAN shows from that mesh to a converged one, since HSE06's electronic permittivity changed by about that share in our tests. Uncorrected, the mean electronic permittivity is 4.53.", "The remaining notes are on the crystal's structure and ground state.", "The crystal lies 6 meV per atom above another structure of this formula, one from OQMD in space group P2_1/c."]}, "run_times": {"this_property": ["HSE06 single point (18 atoms, 8 k-points): 12 s on 16 vCPUs (AMD EPYC).", "HSE06 DFPT permittivity and Born charges with their ground state (18 atoms, 8 k-points): 9.3 min on 32 vCPUs (AMD EPYC).", "r²SCAN DFPT permittivity and Born charges with their ground state (18 atoms, 8 k-points): 4.0 min on 4 vCPUs (Intel Xeon).", "r²SCAN DFPT permittivity and Born charges with their ground state (18 atoms, 36 k-points, further k-points of its own for the field's response): 27 s on 16 vCPUs (AMD EPYC).", "Together these used 5.4 vCPU-hours."]}}